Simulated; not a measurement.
{"formula": "YAgSn2Se4", "space_group": "P2/m", "property": "effective masses", "method": {"name": "r²SCAN+rVV10 without spin–orbit coupling or phonons, as the bare bands' conductivity masses, averaged over each edge's carriers at 300 K", "program": "The DFT code and BoltzTraP2 26.3.1", "known_error": "In our tests against HSE06 with spin–orbit coupling, r²SCAN's mean masses were 8% off for the electrons of 12 semiconductors and 13% off for the holes of nine, which were mostly too light."}, "notes": ["A carrier's mass is the harmonic mean over directions.", "The distance to the next band is the least at one k-point, among the states within 0.1 eV of the edge.", "Spin–orbit coupling on its heavy atoms can change the masses markedly.", "Coordinates of k are in the reciprocal axes of the conventional cell.", "The remaining notes are on the crystal's structure and ground state.", "r²SCAN+rVV10 puts Cu's and Ag's filled d levels too high, so such a compound's gap is typically 0.6 to 1.1 eV too narrow, and can close."], "caution": "Some of these results are doubtful; see the notes after them.", "values": {"electron_mass_mₑ": 0.44, "electron_masses_by_direction_mₑ": {"along b": 0.2, "at 14° from [101]": 0.75, "at 12° from [10−1]": 3.0}, "electron_density_of_states_mass_mₑ": 0.72, "effective_density_of_conduction_states_at_300_K_per_cm3": 1.5e+19, "conduction_bottom_at": "zone-boundary point k = (0, 0, 0.5)", "distance_to_the_next_conduction_band_eV": 0.32, "hole_mass_mₑ": 0.35, "hole_masses_by_direction_mₑ": {"at 3° from the normal to the ab plane": 0.27, "along b": 0.35, "at 3° from a": 0.53}, "hole_density_of_states_mass_mₑ": 0.85, "effective_density_of_valence_states_at_300_K_per_cm3": 2e+19, "valence_top_at": "zone-boundary point k = (0, 0.5, 0)", "distance_to_the_next_valence_band_eV": 0.98}, "structure": {"cell": {"a": 7.089, "b": 4.146, "c": 7.337, "beta": 109.34}, "sites": [["Ag", "1a", 0, 0, 0], ["Y", "1e", 0.5, 0.5, 0], ["Sn", "1f", 0, 0.5, 0.5], ["Sn", "1g", 0.5, 0, 0.5], ["Se", "2m", 0.259, 0, 0.7625], ["Se", "2n", 0.2474, 0.5, 0.2353]], "relaxed_in": "r²SCAN+rVV10", "starting_structure": "a calculated one from the Alexandria database"}, "ground_state": {"method": "r²SCAN+rVV10", "program": "dft", "energy_above_hull_meV_per_atom": 87, "magnetic_order": "none"}, "notes_on_the_results": {"notes": ["HSE06 puts the valence top near k = (0, 0.14, 0.5), so the holes' masses may differ from these."]}, "run_times": {"this_property": ["r²SCAN+rVV10 single point with band energies, 5 runs (8 atoms, 120 k-points): from 6 s (bands at 78 k-points) to 18 s (bands at 320 k-points) on 16 vCPUs (AMD EPYC), summing to 72 s.", "BoltzTraP2, band interpolation and Boltzmann transport (8 atoms, 3 bands, 582 irreducible k-points): 5 s on 4 vCPUs (AMD EPYC).", "Together these used 20 vCPU-minutes."]}}